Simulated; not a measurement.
{"formula": "Fe2CoPt", "space_group": "I4/mmm", "property": "magnetocrystalline anisotropy and orbital moments", "method": {"name": "r²SCAN with spin–orbit coupling, in the projected form, by second variation, summed by tetrahedra", "program": "dft", "known_error": "On 20 ferromagnetic metals in our tests, given their measured structures and orders, it had the measured easy direction for 16 and the anisotropy constant within a factor of two for 10, but another order can reverse its sign. r²SCAN has no unique form for spins that can tilt. On 60 random magnets with small cells, in the DFT code but with smearing, older PAW data and coarser k-meshes, the spin–orbit part in its multicollinear form, which we trust less, differed from the projected form's by a median of 21%, and had the other sign for 6. In the projected form, second variation came within 10% of self-consistent runs for 56 of the 58 of those that had both."}, "notes": ["The anisotropy field is 2K/M, the magnetic hardness is √(K/μ₀M²), and the bound on the energy product is for a coercivity as large as that field.", "With so heavy an element, second variation can be a third off a self-consistent result.", "The anisotropy is for 0 K, and includes the dipolar energy. We haven't tested the orbital moments against measurements.", "The remaining notes are on the crystal's structure and ground state.", "r²SCAN puts the magnetic metals Cr, Fe and Co too low in energy beside many of their compounds, so one that has been made can seem unstable, most of all where that element is among its competing phases.", "r²SCAN can give a metal moments that are too large, or that the real one lacks, and can choose the wrong order."], "structure": {"cell": {"a": 3.917, "c": 6.714}, "sites": [["Fe", "4d", 0, 0.5, 0.25], ["Co", "2a", 0, 0, 0], ["Pt", "2b", 0, 0, 0.5]], "relaxed_in": "r²SCAN", "starting_structure": "a calculated one from the Alexandria database"}, "values": {"anisotropy_constant_MJ_per_m3": 6.26, "anisotropy_energy_meV_per_magnetic_atom": 0.67, "easy_axis": "c", "direction_is_clear_of_the_k_point_error": true, "anisotropy_field_T": 8.3, "magnetic_hardness_parameter": 1.48, "bound_on_the_energy_product_kJ_per_m3": 719, "spin_magnetisation_T": 1.9, "orbital_moments_μB": {"spins along c": {"Fe": 0.067, "Co": 0.061, "Pt": 0.115}, "spins along a": {"Fe": 0.07, "Co": 0.058, "Pt": 0.106}}}, "ground_state": {"method": "r²SCAN", "program": "dft", "energy_above_hull_meV_per_atom": 98, "magnetic_order": "ferromagnetic"}, "notes_on_the_results": {"notes": ["Spin–orbit coupling is added to the collinear state by second variation. In r²SCAN the spin moments within atomic spheres are Fe 3.20, Co 1.93, Pt 0.44 μB. The magnetic atoms are taken to be those of Fe and Co.", "The easy axis is c. Spins at right angles to it, along a, cost 0.67 meV per magnetic atom more, so K = 6.26 MJ/m³, to within about 0.23 from the k-points and how they are summed.", "In meV per magnetic atom, the energy along a less that along c is made of +0.67 from spin–orbit coupling in second variation with smearing, +0.01 from removing the smearing and −0.01 from the dipolar fields between the atoms (without a sample's shape). Half the change in each element's spin–orbit energy is Fe −0.11, Co +0.01, Pt +0.76. That splits what two elements cause together equally between them, and would add up to the first part if second order were exact.", "Orbital moments are means over a site's atoms, projected on orthogonalised (Löwdin) atomic orbitals, in second variation, and positive where parallel to the atom's spin.", "The dipolar part is summed over the spin density of the run without spin–orbit coupling. It leaves out each atom's field on itself, taking an atom to be all the points that lie nearest to it.", "In its projected form, r²SCAN sees the spin density only along the direction that is being tested, so a tilt of the spins away from that direction has no exchange field.", "The finest k-mesh has 6,912 points. The directions' energies are summed on it by tetrahedra, which have no smearing but converge more slowly with the k-mesh. The density, the spin and orbital moments and the elements' shares have a Gaussian smearing of 0.1 eV. The PAW data and the cutoff, of 627 eV, are the defaults of the DFT code."]}, "run_times": {"this_property": ["r²SCAN single point (4 atoms, 864 k-points, spin-polarised): 12 s on 4 vCPUs (Intel Xeon).", "NumPy and SciPy, dipolar sum over the spin density: 1 s on 4 vCPUs (Intel Xeon).", "r²SCAN single point with force-theorem magnetic anisotropy, continued from the converged state (4 atoms, 864 k-points, 6,912-point k-mesh for the non-self-consistent bands, spin-polarised): 1.7 min on 4 vCPUs (Intel Xeon).", "Together these used 7.5 vCPU-minutes."]}}